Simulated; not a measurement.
{"formula": "WMo3Se2S6", "space_group": "P-6m2", "property": "relaxed structure and formation energy", "method": {"name": "r²SCAN+rVV10", "program": "dft", "known_error": "On layered crystals in our tests, it missed measured formation enthalpies by 0.08 eV per atom and volumes by 1.9% on average. Its competing phases and elements may have used any of our builds. Put on one zero, their energies agreed within 0.13 meV per atom in nine of ten, but about one magnetic run in fifty ended in another state."}, "notes": ["A learned potential took the relaxation's first steps, and DFT finished it. No distortion of lower symmetry was looked for, except any that an order of spins or orbitals brings, so the crystal may be unstable against one.", "The values with spin–orbit coupling rest on a further run, with no atom moved. All the others leave it out.", "The hull is built from a list of measured and predicted phases of these elements, in the same method. Most of those were relaxed by a learned potential and then loosely by DFT, which in a few left the potential's cell as it was.", "In our tests the cohesive energies of 22 transition metals missed by 0.4 eV per atom on average, and a compound carries its elements' errors in proportion.", "A label such as Mo1 counts that element's sites, in the structure's order.", "The formation energy is relative to bcc W, bcc Mo, trigonal Se and orthorhombic S₈.", "With spin–orbit coupling a gap in r²SCAN+rVV10 is usually too narrow, so it needn't be nearer the real one than the gap without."], "caution": "Some of these results are doubtful; see the notes after them.", "values": {"formation_energy_eV_per_atom": -0.888, "energy_above_hull_meV_per_atom": 26, "cohesive_energy_eV_per_atom": 5.08, "band_gap_eV": 0.8, "gap_is_direct": true, "least_direct_gap_eV": 0.8, "density_g_per_cm3": 6.09, "volume_Å3_per_atom": 18.69, "magnetic_order": "none", "formation_energy_with_spin_orbit_eV_per_atom": -0.881, "band_gap_with_spin_orbit_eV": 0.58, "least_direct_gap_with_spin_orbit_eV": 0.58, "dimensions_of_bonding": 2, "is_polar": false, "nearest_neighbours_Å": {"Mo–S": 2.41, "W–Se": 2.51}, "neighbours": {"W": "6 Se at 2.51 Å and 6 W at 3.20 Å [WSe₆ trigonal prism]", "Mo1 and Mo2": "6 S at 2.41 Å and 6 Mo at 3.20 Å [MoS₆ trigonal prism]", "Se": "3 W at 2.51 Å", "S1, S2 and S3": "3 Mo at 2.41 Å"}, "lowest_mixture_of_other_formulas": [{"formula": "MoS2", "space_group": "P6_3/mmc", "share_of_atoms": 0.375, "formation_energy_eV_per_atom": -0.991, "structure_is_from": "the Materials Project"}, {"formula": "Mo3Se4S2", "space_group": "Cmcm", "share_of_atoms": 0.375, "formation_energy_eV_per_atom": -0.834, "structure_is_from": "our own calculations"}, {"formula": "WS2", "space_group": "P6_3/mmc", "share_of_atoms": 0.25, "formation_energy_eV_per_atom": -0.916, "structure_is_from": "the Materials Project"}], "energy_above_that_mixture_meV_per_atom": 26}, "structure": {"cell": {"a": 3.205, "c": 25.216}, "sites": [["W", "1a", 0, 0, 0], ["Mo", "1b", 0, 0, 0.5], ["Mo", "2h", "1/3", "2/3", 0.2545], ["Se", "2h", "1/3", "2/3", 0.0674], ["S", "2g", 0, 0, 0.1932], ["S", "2g", 0, 0, 0.3158], ["S", "2h", "1/3", "2/3", 0.4387]], "relaxed_in": "r²SCAN+rVV10", "before_relaxation": {"source": "a calculated one from the Alexandria database", "space_group": "P3m1", "cell": {"a": 3.223, "c": 28.843}, "sites": [["W", "1a", 0, 0, 0], ["Mo", "1a", 0, 0, 0.4982], ["Mo", "1b", "1/3", "2/3", 0.2526], ["Mo", "1b", "1/3", "2/3", 0.7466], ["Se", "1b", "1/3", "2/3", 0.0597], ["Se", "1b", "1/3", "2/3", 0.9403], ["S", "1a", 0, 0, 0.1987], ["S", "1a", 0, 0, 0.3065], ["S", "1a", 0, 0, 0.6927], ["S", "1a", 0, 0, 0.8004], ["S", "1b", "1/3", "2/3", 0.4443], ["S", "1b", "1/3", "2/3", 0.5521]]}}, "notes_on_the_results": {"notes": ["The crystal's relaxation began in space group P3m1 with 12 atoms in the primitive cell, and ended within 0.03 Å of the higher symmetry of space group P-6m2.", "Through its 6 Se, W shares edges with 6 W. Through its 6 S, each Mo shares edges with 6 Mo.", "The strongest bonds, judged by their lengths, form layers, and the shortest contact between those is S–S at 3.61 Å.", "Another structure of this formula, one from the Materials Project in space group P3m1, lies 16 meV per atom below the crystal. That structure has a formation energy of −0.904 eV per atom and 18.7 Å³ per atom, and is listed with 12 atoms in its primitive cell. On its own mesh of k-points, that structure's gap is 0.8 eV in r²SCAN+rVV10 (a full calculation, which looks between those k-points, may find it up to 1 eV narrower, or closed).", "No moments survive from a start with parallel spins.", "The band gap is direct, at K.", "At its size, the gap in r²SCAN+rVV10 is typically 20 to 40% too narrow, by our tests, and can be under half the real one."]}, "run_times": {"relaxation_and_ground_state": ["The learned potential PET-MAD, first guess at the structure, which DFT may not use (12 atoms): 14 s on 4 vCPUs (AMD EPYC).", "r²SCAN+rVV10 single point, 2 runs (12 atoms): 9 s (64 k-points) and 15 s (49 k-points, spin-polarised) on 4 vCPUs (AMD EPYC).", "r²SCAN+rVV10 relaxation, 2 runs (12 atoms, 49 k-points): 12 s (2 steps) and 21 s (8 steps) on 4 vCPUs (AMD EPYC).", "r²SCAN+rVV10 relaxation (12 atoms, 288 k-points, 2 steps): 10 s on 16 vCPUs (AMD EPYC).", "r²SCAN+rVV10 single point with band energies (12 atoms, 200 k-points, bands at 91 k-points): 15 s on 16 vCPUs (AMD EPYC).", "r²SCAN+rVV10 single point with band energies (12 atoms, 200 k-points, bands at 11 k-points): 20 s on 4 vCPUs (AMD EPYC).", "r²SCAN+rVV10+SOC single point with band energies, 2 runs (12 atoms, 64 k-points): 7 s (bands at 9 k-points) and 10 s (with a search for the band edges over many further k-points) on 16 vCPUs (AMD EPYC).", "Together these used 17 vCPU-minutes."]}}